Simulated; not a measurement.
{"formula": "Na2TcF6", "space_group": "P-3m1", "property": "effective masses", "method": {"name": "r²SCAN without spin–orbit coupling or phonons, as the bare bands' conductivity masses, averaged over each edge's carriers at 300 K", "program": "The DFT code and BoltzTraP2 26.3.1", "known_error": "We have no test on magnets or on bands as narrow as its electrons' and holes', whose masses depend strongly on the functional, and whose real carriers often hop as small polarons."}, "notes": ["A carrier's mass is the harmonic mean over directions.", "The distance to the next band is the least at one k-point, among the states within 0.1 eV of the edge.", "The masses are averaged over magnetic domains.", "The moments are held in their order, which a real crystal may have lost at 300 K. Another order, even of nearly the same energy, can halve or double a heavy mass.", "Values are capped at 50 mₑ. A heavier mass is only rough, and the interpolation's noise can make it far too light.", "The remaining notes are on the crystal's structure and ground state.", "r²SCAN can choose the wrong magnetic order, or give one to a crystal that really has none."], "caution": "The crystal's structure or ground state is in some doubt; see the notes after the results.", "values": {"electron_mass_mₑ": 19, "electron_masses_by_direction_mₑ": {"in the ab plane": 13, "along c": "over 50"}, "electron_density_of_states_mass_mₑ": 21, "effective_density_of_conduction_states_at_300_K_per_cm3": 2.4e+21, "distance_to_the_next_conduction_band_of_its_spin_eV": 0.0, "hole_mass_mₑ": 9.5, "hole_masses_by_direction_mₑ": {"in the ab plane": 6.4, "along c": "over 50"}, "hole_density_of_states_mass_mₑ": 17, "effective_density_of_valence_states_at_300_K_per_cm3": 1.8e+21, "distance_to_the_next_valence_band_of_its_spin_eV": 0.0}, "structure": {"cell": {"a": 5.543, "c": 4.332}, "sites": [["Na", "2d", "1/3", "2/3", 0.3456], ["Tc", "1a", 0, 0, 0], ["F", "6i", 0.1695, 0.8305, 0.7575]], "relaxed_in": "r²SCAN", "starting_structure": "a calculated one from the Materials Project"}, "ground_state": {"method": "r²SCAN", "program": "dft", "energy_above_hull_meV_per_atom": 85, "magnetic_order": "antiferromagnetic"}, "notes_on_the_results": {"notes": ["Electrons: 12.6 mₑ in the ab plane and 470 along c, with a harmonic mean of 18.7. Their density-of-states mass, with all bands and valleys, is 20.8 mₑ. At the edge's own wavevector, the next band of its spin lies 0.06 eV higher. Among the states within 0.1 eV of the edge, that vertical distance falls to zero.", "Holes: 6.36 mₑ in the ab plane and 420 along c, with a harmonic mean of 9.47. Their density-of-states mass, with all bands and valleys, is 17.4 mₑ. At the edge's own wavevector, the next band of its spin lies 0.10 eV lower. Among the states within 0.1 eV of the edge, that vertical distance falls to zero.", "The magnetic cell is twice as large as the crystal's primitive cell. That folds the bands, so the next band can be the same one, brought from another wavevector.", "The remaining notes are on the crystal's structure and ground state.", "The crystal lies 85 meV per atom above another structure of this formula, one from OQMD in space group P4_2/mnm.", "Without a U, the gap in r²SCAN of a compound with moments on an open d shell can be several times too narrow."]}, "run_times": {"this_property": ["r²SCAN single point with band energies, 5 runs (18 atoms, 240 k-points, spin-polarised): from 14 s (bands at 1 k-point) to 37 s (bands at 320 k-points) on 16 vCPUs (AMD EPYC), summing to 2.2 min.", "BoltzTraP2, band interpolation and Boltzmann transport (18 atoms, 12 bands, 338 irreducible k-points): 6 s on 4 vCPUs (Intel Xeon).", "Together these used 35 vCPU-minutes."]}}